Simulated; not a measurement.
{"formula": "Ti2NiN", "space_group": "Cmcm", "property": "electric field gradients and quadrupole couplings", "method": {"name": "r²SCAN", "program": "our DFT code", "known_error": "In our tests on 74 crystals, 83 quadrupole couplings of various elements lay typically 10% from the measured ones, and within 25% four times in five, though small ones can be far off."}, "notes": ["The gradients are for atoms at rest. Vzz is the tensor's principal value of largest size. A coupling is the size of eQVzz/h, for the isotope's tabulated quadrupole moment Q (Stone, IAEA, INDC(NDS)-0833, 2021). A site's number counts its element's sites in the structure's order.", "The gradient at Ni is less sure than the known error says. In our repeats of gradients over 0.3 × 10²¹ V/m² that passed our other checks, our DFT code's and VASP's sizes differed by over a quarter at 17 of 48 sites of Ni and 12 of 44 of Ir, against 4% of all others."], "caution": "Some of these results are doubtful; see the notes after them.", "structure": {"cell": {"a": 2.939, "b": 15.175, "c": 4.156}, "sites": [["Ti", "4c", 0, 0.0962, 0.25], ["Ti", "4c", 0, 0.2915, 0.25], ["Ni", "4c", 0, 0.458, 0.25], ["N", "4c", 0, 0.6969, 0.25]], "relaxed_in": "r²SCAN", "starting_structure": "a calculated one from the Alexandria database"}, "values": {"sites": {"Ti1": {"Vzz_1e21_V_per_m2": 2.04, "asymmetry": 0.28, "isotope": "49Ti", "quadrupole_coupling_size_MHz": 12.2, "highest_NQR_line_MHz": 2.59}, "Ti2": {"Vzz_1e21_V_per_m2": -1.95, "asymmetry": 0.93, "isotope": "49Ti", "quadrupole_coupling_size_MHz": 11.6, "highest_NQR_line_MHz": 2.26}, "Ni": {"Vzz_1e21_V_per_m2": -2.03, "asymmetry": 0.63, "isotope": "61Ni", "quadrupole_coupling_size_MHz": 7.96, "highest_NQR_line_MHz": 4.24}, "N": {"Vzz_1e21_V_per_m2": -0.22, "asymmetry": 0.07, "Vzz_axis": "along c (towards a neighbouring Ti)", "isotope": "14N", "quadrupole_coupling_size_MHz": 0.109, "highest_NQR_line_MHz": 0.084}}}, "ground_state": {"method": "r²SCAN", "program": "our DFT code", "energy_above_hull_meV_per_atom": 81, "magnetic_order": "none"}, "notes_on_the_results": {"notes": ["By Löwdin's projections, N's p orbital along the axis of Vzz holds 1.43 electrons, and the two across it 1.42 each on average. These counts move charge from anions to cations, so they compare only between sites with like neighbours, and to about 0.03 electron. In our tests an imbalance of under 0.2 electron followed the gradient poorly.", "At Ti1, Ti2 and Ni, a coarser mesh of k-points may change the gradient by up to a quarter, or by 0.04 × 10²¹ V/m² where it is small.", "Where the asymmetry is near 1, Vzz's sign and axis say little."]}, "run_times": {"this_property": ["Our DFT code, r²SCAN single point with electric field gradients, 2 runs (8 atoms): 16 s (1,980 k-points) and 34 s (4,480 k-points) on 16 vCPUs (AMD EPYC).", "Our DFT code, r²SCAN single point (8 atoms, 960 k-points): 31 s on 4 vCPUs (AMD EPYC).", "Together these used 15 vCPU-minutes."]}}